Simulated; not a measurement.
{"formula": "Na2CePrSe4", "space_group": "P2/m", "property": "relaxed structure and formation energy", "method": {"name": "r²SCAN+rVV10", "program": "our DFT code"}, "notes": ["A learned potential took the relaxation's first steps, and DFT finished it. No distortion of lower symmetry was looked for, except any that an order of spins or orbitals brings, so the crystal may be unstable against one.", "The hull is built from a list of measured and predicted phases of these elements, in the same method. Most of those were relaxed by a learned potential and then loosely by DFT, which in a few left the potential's cell as it was.", "A label such as Na1 counts that element's sites, in the structure's order.", "The formation energy is relative to bcc Na, fcc Ce, double hcp Pr and trigonal Se.", "Our list of phases has no other structure of this formula, so none was compared.", "Pr is calculated as trivalent, with its 4f electrons held in the core, so their moment and levels are left out. Its PAW file is pslibrary's, regenerated with an added f projector that was set by agreement with VASP.", "Holding 4f in the core leaves false steps in formation energy from one lanthanide to the next. The energy above the hull mostly cancels these steps. r²SCAN leaves the 4f electron of trivalent Ce at the Fermi level, which can make an insulator a metal. A partly filled 4f shell has several states in r²SCAN, and a calculation can end in one that is up to 0.1 eV per atom above the lowest. A frozen 4f shell overstates the lanthanides' contraction. In our r²SCAN tests against measured cells, insulators' volumes were typically 2% too large with Pr or Nd and 1 to 2% too small with Dy to Tm, against 0.5% too large with Y, La or Lu.", "Its gap is called direct or indirect in the zone of the magnetic cell, which is twice as large as the crystal's primitive cell and folds its bands.", "r²SCAN+rVV10 can choose the wrong magnetic order, or give one to a crystal that really has none.", "The moment on Ce is the spin alone, without the orbital moment, which opposes the spin and is usually larger."], "caution": "Some of these results are doubtful; see the notes after them.", "values": {"formation_energy_eV_per_atom": -1.948, "energy_above_hull_meV_per_atom": 0, "band_gap_eV": 0.83, "gap_is_direct": true, "least_direct_gap_eV": 0.83, "density_g_per_cm3": 4.88, "volume_Å3_per_atom": 27.36, "magnetic_order_without_the_4f_moments_of_Pr": "antiferromagnetic", "kind_of_order_is_decided_in_this_method": false, "net_moment_without_the_4f_moments_of_Pr_μB_per_formula_unit": 0.0, "dimensions_of_bonding": 3, "is_polar": false, "nearest_neighbours_Å": {"Ce–Se": 2.98, "Pr–Se": 2.98, "Na–Se": 3.05}, "neighbours": {"Na1": "6 Se at 3.05 Å [NaSe₆ octahedron]", "Na2": "6 Se at 3.05 Å [NaSe₆ octahedron]", "Ce": "6 Se at 2.98 Å [CeSe₆ octahedron]", "Pr": "6 Se at 2.98 Å [PrSe₆ octahedron]", "Se1": "2 Ce at 2.98 Å, 1 Pr at 2.98 Å and 3 Na at 3.05 Å", "Se2": "1 Ce at 2.98 Å, 2 Pr at 2.98 Å and 3 Na at 3.05 Å"}, "lowest_mixture_of_other_formulas": [{"formula": "NaCeSe2", "space_group": "R-3m", "share_of_atoms": 0.5, "formation_energy_eV_per_atom": -1.948, "structure_is_from": "the Materials Project"}, {"formula": "NaPrSe2", "space_group": "R-3m", "share_of_atoms": 0.5, "formation_energy_eV_per_atom": -1.947, "structure_is_from": "the Materials Project"}], "energy_above_that_mixture_meV_per_atom": -1}, "structure": {"cell": {"a": 7.297, "b": 4.291, "c": 7.432, "beta": 109.84}, "sites": [["Na", "1a", 0, 0, 0], ["Na", "1f", 0, 0.5, 0.5], ["Ce", "1e", 0.5, 0.5, 0], ["Pr", "1g", 0.5, 0, 0.5], ["Se", "2m", 0.2591, 0, 0.7534], ["Se", "2n", 0.2584, 0.5, 0.2523]], "relaxed_in": "r²SCAN+rVV10", "before_relaxation": {"source": "a calculated one from the Alexandria database", "space_group": "P2/m", "cell": {"a": 7.433, "b": 4.313, "c": 7.47, "beta": 109.63}, "sites": [["Na", "1a", 0, 0, 0], ["Na", "1f", 0, 0.5, 0.5], ["Ce", "1e", 0.5, 0.5, 0], ["Pr", "1g", 0.5, 0, 0.5], ["Se", "2m", 0.2642, 0, 0.7561], ["Se", "2n", 0.2629, 0.5, 0.2524]]}}, "notes_on_the_results": {"notes": ["Through its 6 Se, Na1 shares edges with 6 Na, 4 Ce and 2 Pr, and corners with 6 Pr. Through its 6 Se, Na2 shares edges with 6 Na, 2 Ce and 4 Pr, and corners with 6 Ce. Through its 6 Se, Ce shares edges with 6 Na, 2 Ce and 4 Pr, and corners with 6 Na. Through its 6 Se, Pr shares edges with 6 Na, 4 Ce and 2 Pr, and corners with 6 Na.", "The magnetic order is undecided, since the lowest states are too close to rank with confidence.", "Beside the open 4f shell of trivalent Ce, the gap in r²SCAN+rVV10 usually opens at the 4f levels, and one of this size was typically a third of HSE06's in our tests."], "on_the_method": {"known_error": "On compounds with a large volume per atom in our tests, it missed measured formation enthalpies by 0.06 eV per atom and volumes by 1.7% on average. Its competing phases and elements may have used any of our builds. Put on one zero, their energies agreed within 0.13 meV per atom in nine of ten, but about one magnetic run in fifty ended in another state."}}, "run_times": {"relaxation_and_ground_state": ["The learned potential PET-OMat, first guess at the structure, which DFT may not use (8 atoms): 7 s on 4 vCPUs (AMD EPYC).", "Our DFT code, r²SCAN+rVV10 single point, 6 runs (8 atoms, spin-polarised): from 41 s (48 k-points, light settings) to 2.3 min (60 k-points, light settings) on 4 vCPUs (Intel Xeon), summing to 7.7 min.", "Our DFT code, r²SCAN+rVV10 single point, 11 runs (spin-polarised): from 16 s (16 atoms, 3×3×3 k-mesh, light settings) to 3.6 min (16 atoms, 90 k-points) on 16 vCPUs (Intel Xeon), summing to 9.3 min.", "Our DFT code, r²SCAN+rVV10 relaxation, 3 runs (spin-polarised): from 94 s to 3.2 min (both of those: 16 atoms, 48 k-points, 2 steps) on 16 vCPUs (Intel Xeon), summing to 6.8 min.", "Our DFT code, r²SCAN+rVV10 single point (8 atoms, 54 k-points, light settings): 9 s on 4 vCPUs (Intel Xeon).", "Our DFT code, r²SCAN+rVV10 single point with band energies, 2 runs (16 atoms, 90 k-points, spin-polarised): 73 s (bands at 41 k-points) and 85 s (bands at 123 k-points) on 16 vCPUs (Intel Xeon).", "Together these used 5.5 vCPU-hours."]}}